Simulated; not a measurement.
{"formula": "LaYCu4Sn4", "space_group": "P4mm", "property": "Mössbauer parameters", "of": {"nucleus": "119Sn"}, "method": {"name": "r²SCAN", "program": "dft", "known_error": "In our tests its isomer shifts missed 27 measured ones by 0.12 mm/s on average, and its splittings were typically a quarter off, and too large for tin(II)."}, "notes": ["The parameters are for atoms at rest. Velocities are for the γ ray of 23.87 keV. The splitting has the sign of eQVzz, for the excited level's tabulated quadrupole moment Q of −132 mb (Stone, IAEA, INDC(NDS)-0833, 2021). A site's number counts its element's sites in the structure's order.", "The isomer shift is against CaSnO₃ or SnO₂, from the density at the nucleus by a straight line that is fitted to the measured shifts of 27 sites. How well it ranks similar crystals hasn't been tested.", "Spin–orbit coupling is left out, which can move the gradients at and beside Sn. In our tests it moved some heavy elements' by next to nothing, and Bi's in Bi₂Se₃ by over half.", "The remaining notes are on the crystal's structure and ground state.", "r²SCAN puts grey tin, the reference for Sn, about 0.1 eV per atom too far below white tin, the metal (against the real difference in Mehl et al., arXiv:2010.07168). So a metal's formation energy can be about 0.1 eV too high for each Sn atom, as our fit to measured intermetallics also finds, with a wide scatter. That changes its energy above the hull only where elemental Sn is a competing phase."], "structure": {"cell": {"a": 4.434, "c": 10.614}, "sites": [["La", "1a", 0, 0, 0], ["Y", "1b", 0.5, 0.5, 0.4739], ["Cu", "1a", 0, 0, 0.6073], ["Cu", "1b", 0.5, 0.5, 0.8797], ["Cu", "2c", 0.5, 0, 0.2474], ["Sn", "1a", 0, 0, 0.3728], ["Sn", "1b", 0.5, 0.5, 0.1193], ["Sn", "2c", 0.5, 0, 0.7387]], "relaxed_in": "r²SCAN", "starting_structure": "a guess, made by putting other elements into another crystal's structure, and relaxing or resizing it with learned potentials"}, "values": {"sites": {"Sn1": {"isomer_shift_mm_per_s": 1.63, "quadrupole_splitting_mm_per_s": -0.01, "Vzz_1e21_V_per_m2": 0.114, "asymmetry": 0, "Vzz_axis": "along c (towards a neighbouring Cu)"}, "Sn2": {"isomer_shift_mm_per_s": 1.68, "quadrupole_splitting_mm_per_s": -0.18, "Vzz_1e21_V_per_m2": 2.14, "asymmetry": 0, "Vzz_axis": "along c (towards a neighbouring Cu)"}, "Sn3": {"isomer_shift_mm_per_s": 1.94, "quadrupole_splitting_mm_per_s": 1.35, "Vzz_1e21_V_per_m2": -16.1, "asymmetry": 0.22, "Vzz_axis": "along c"}}, "mean_isomer_shift_mm_per_s": 1.8}, "ground_state": {"method": "r²SCAN", "program": "dft", "energy_above_hull_meV_per_atom": 25, "magnetic_order": "none"}, "notes_on_the_results": {"notes": ["By Löwdin's projections, Sn1's valence shell holds 1.43 s and 3.43 p electrons, of which the p orbital along the axis of Vzz holds 1.13 electrons, and the two across it 1.15 each on average; Sn2's valence shell holds 1.42 s and 3.35 p electrons, of which the p orbital along the axis of Vzz holds 1.11 electrons, and the two across it 1.12 each on average; Sn3's valence shell holds 1.46 s and 3.00 p electrons, of which the p orbital along the axis of Vzz holds 1.19 electrons, and the two across it 0.91 each on average. These counts move charge from anions to cations, so they compare only between sites with like neighbours, and to about 0.03 electron. In our tests such counts followed large changes of a gradient, but not always those of about 10%. In a few test crystals an s electron was worth about +3.6 mm/s of shift, and a p electron −0.4."]}, "run_times": {"this_property": ["r²SCAN single point with electric field gradients (10 atoms, 1,960 k-points): 36 s on 16 vCPUs (AMD EPYC).", "r²SCAN single point with electric field gradients (10 atoms, 864 k-points): 60 s on 4 vCPUs (AMD EPYC).", "r²SCAN single point (10 atoms, 432 k-points): 45 s on 4 vCPUs (AMD EPYC).", "Together these used 17 vCPU-minutes."]}}